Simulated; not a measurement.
{"material": "P2₁3 PdGa(110) on Pm-3m YB₆(110)", "family": "joints between two conductors", "design": {"substrate": "YB6", "film": "PdGa", "fit": 1}, "method": "One abrupt interface between two stoichiometric slabs in vacuum, at 0 K, with the film strained to the substrate. Indices are on the axes of each space group's standard setting. Each crystal was relaxed beforehand in r²SCAN+rVV10 in VASP. The learned potential PET-MAD ranked its faces and endings, and with D3 chose the arrangement, and but for magnetic metals and some other magnets set the film's thinning and inner displacements and each slab's far face, which DFT holds as they are. r²SCAN+rVV10 in our DFT code (PAW, 480 eV, dipole correction) relaxed up to 6 Å on each side of the interface, and the same atoms of each slab alone, for up to three pairs of endings. The values are those of the pair with the highest work of separation less the cost of its two cuts, which is the potential's less what the bare slabs gain in DFT.", "check_against_measurements": {"summary": "The works were compared with published values for 30 pairs. The 6 pairs of solid elements, whose values rest on estimated surface energies, were 0.27 J/m² off (root mean square), but the 24 of a metal on a carbide, nitride or boride, mostly measured as liquid drops and then raised by 28% (the median by which the solid metals' calculated surface energies exceed their liquids' measured surface tensions), were 1.3 J/m² too high on average, and their differences hardly beat predicting none (1.15 against 1.26 J/m²). The work functions of 41 faces, nearly all of elements, were 0.31 eV off, and 0.11 eV too low on average. Works between other compounds, and the distance, are unchecked. About a fifth of the library was added after this comparison: most of its magnets, ordered alloys and semimetals, every crystal of over 24 atoms, and those with Pr, Nd or a noble gas.", "properties": {"work of separation": {"bar": "missed, with an error in a change of 1.18 J/m², against a bar of 0.45 and 1.44 for predicting no change", "least_change_taken_as_resolved": "1.45 J/m²"}, "contact potential": {"bar": "missed, with an error in a change of 0.41 eV, against a bar of 0.30 and 0.82 for predicting no change", "least_change_taken_as_resolved": "0.45 eV"}}}, "warnings": ["Nothing tests how far the two crystals would react in time, or whether this interface could be grown. Other faces, endings or oxygen contents can give very different values."], "substrate": {"formula": "YB6", "space_group": "Pm-3m", "lattice_lengths_A": [4.086, 4.086, 4.086], "face": "(110)", "cells_in_the_ending": 1, "outer_planes_before_relaxing": "YB₂, B₂ at 0.9 Å, B₂ at 2.0 Å, YB₂ at 2.9 Å", "on_the_relaxed_bare_face": "each element's outermost atom lies at a depth of 0.0 Å for B and 0.2 Å for Y", "bare_work_function_eV": 3.6}, "film": {"formula": "PdGa", "space_group": "P2_13", "lattice_lengths_A": [4.889, 4.889, 4.889], "face": "(110)", "cells_in_the_ending": 1, "outer_planes_before_relaxing": "PdGa, Pd₂ at 0.9 Å, PdGa at 1.7 Å, Ga at 2.4 Å", "on_the_relaxed_bare_face": "each element's outermost atom lies at a depth of 0.0 Å for Ga and 0.1 Å for Pd", "note": "The lattice lengths are the unstrained crystal's, and the bare levels the strained film's.", "bare_work_function_eV": 4.59}, "fit": "2 cells of PdGa(110) on 3 of YB₆(110), with [1-10] along [1-11], in 70.8 Å² and 148 atoms; the film is strained by +2.4% and +2.4% in the plane and −2.3% along its normal", "values": {"work_of_separation_J_per_m2": 2.59, "shortest_distance_across_A": 2.25, "contact_potential_eV": 0.99}, "standard_errors": {"work_of_separation_J_per_m2": 0.03, "contact_potential_eV": 0.95, "shortest_distance_across_A": 0.06}, "definitions": {"work_of_separation_J_per_m2": "The energy to part the interface into two relaxed slabs, with the film still strained.", "shortest_distance_across_A": "The shortest distance between an atom of the substrate and one of the film.", "contact_potential_eV": "The film's work function less the substrate's, on the bare faces that join.", "standard_errors": "Rough allowances for tied endings, a field in a slab, charge in r²SCAN's bands or a semimetal's gap on the k-mesh. They aren't statistical, and leave out the method's own error."}, "search": ["the learned potential PET-MAD, with D3's dispersion, relaxed 96 placings of 6 pairs of endings, and has a work of separation of 2.69 J/m² for this one", "YB₆ ends, before relaxing and in one cell of its face, in YB₂, B₂ at 0.9 Å, B₂ at 2.0 Å, YB₂ at 2.9 Å", "PdGa ends, before relaxing and in one cell of its face, in PdGa, Pd₂ at 0.9 Å, PdGa at 1.7 Å, Ga at 2.4 Å", "PdGa is chiral, and the search may have laid it in either hand"], "other_endings": ["in the same DFT with YB₆ ending in B₂, B₂ at 1.1 Å, YB₂ at 2.0 Å, B₂ at 2.9 Å, which ranks 0.04 J/m² behind: contact potential −0.92 eV and work of separation 2.52 J/m², with a bare work function of 5.51 eV for YB₆ and Pd–B nearest across (its joined cell's furthest atom, of Y, moved 0.68 Å)", "in the same DFT with PdGa ending in Ga, PdGa at 0.6 Å, Pd₂ at 1.5 Å, PdGa at 2.4 Å, which ranks 0.15 J/m² behind: contact potential +1.20 eV and work of separation 2.34 J/m², with a bare work function of 4.80 eV for PdGa and Ga–B nearest across (its joined cell's furthest atom, of Ga, moved 1.49 Å; less sure, for a rearranged joined cell)", "another pair of endings ties with the first, in this ranking or in the potential's alone, so its values could have come first"], "bonding": "shortest distance across 2.25 Å (Pd–B, the film's atom first); contacts within 1.17 times their covalent radii and 0.7 Å of both atoms' shortest: Pd–B 12.7 per nm² at 2.25–2.50 Å, Ga–B 4.2 per nm² at 2.29–2.36 Å, Pd–Y 4.2 per nm² at 2.80–3.18 Å, Ga–Y 2.8 per nm² at 3.03–3.59 Å", "structure": {"cell_A": [[4.086, 5.778, 0.0], [-8.172, 5.778, 0.0], [0.0, 0.0, 38.4]], "symbols": "B B B B Y B B B B B B Y B B B B B B Y B B B B B B Y B B B B B B Y B B B B B B Y B B B B B B Y B B B B B B Y B B B B B B Y B B B B B B Y B B B B B B Y B B B B B B Y B B Ga Ga Pd Ga Pd Pd Pd Ga Ga Ga Pd Ga Pd Pd Pd Ga Ga Ga Pd Ga Pd Pd Pd Ga Ga Ga Pd Ga Pd Pd Pd Ga Ga Ga Pd Ga Pd Pd Pd Ga Ga Ga Pd Ga Pd Pd Pd Ga Ga Ga Pd Ga Pd Pd Pd Ga Ga Ga Pd Ga Pd Pd Pd Ga", "substrate_atoms": 84, "positions_from_the_learned_potential_A": [[-2.04, 7.94, 6.98], [-2.05, 9.4, 6.98], [-2.04, 6.62, 7.86], [-6.13, 4.93, 7.86], [-4.1, 8.68, 8.57], [-0.82, 5.78, 8.78], [-3.27, 5.78, 8.78], [-6.13, 4.92, 9.65], [-2.04, 6.64, 9.65], [-2.04, 9.53, 10.79], [-2.04, 7.8, 10.78], [-4.08, 5.8, 11.46], [-0.82, 8.67, 11.65], [-3.27, 8.67, 11.65], [-2.04, 7.81, 12.52], [-2.04, 9.53, 12.52], [-2.04, 6.66, 13.66], [-6.12, 4.91, 13.66], [-4.11, 8.74, 14.7], [-0.82, 5.77, 14.48], [-3.27, 5.81, 14.52], [-6.11, 4.9, 15.39], [-2.01, 6.68, 15.4], [-1.99, 9.57, 16.62], [-1.98, 7.79, 16.64], [-4.11, 5.91, 17.11], [-0.74, 8.75, 17.44], [-3.28, 8.69, 17.32], [-6.13, 7.94, 6.98], [2.04, 3.62, 6.98], [-6.13, 6.62, 7.86], [2.04, 4.93, 7.86], [-0.01, 2.9, 8.57], [-4.9, 5.78, 8.78], [-7.35, 5.78, 8.78], [2.04, 4.92, 9.65], [-6.13, 6.64, 9.65], [2.04, 3.76, 10.79], [-6.13, 7.8, 10.78], [0.0, 0.02, 11.46], [-4.9, 8.67, 11.65], [0.82, 2.89, 11.65], [-6.13, 7.8, 12.51], [2.05, 3.75, 12.51], [-6.13, 6.64, 13.65], [2.06, 4.9, 13.65], [-0.06, 2.83, 14.73], [-4.9, 5.8, 14.5], [-7.35, 5.78, 14.52], [2.04, 4.9, 15.39], [-6.13, 6.68, 15.38], [2.02, 3.8, 16.63], [-6.14, 7.81, 16.57], [-8.06, 5.91, 17.21], [-4.86, 8.64, 17.26], [0.78, 2.84, 17.34], [-2.04, 2.16, 6.98], [-2.05, 3.62, 6.98], [2.04, 6.62, 7.86], [-2.05, 4.93, 7.86], [-4.1, 2.9, 8.57], [3.27, 5.78, 8.78], [0.82, 5.78, 8.78], [-2.04, 4.92, 9.65], [2.04, 6.64, 9.65], [-2.04, 3.76, 10.79], [-2.04, 2.02, 10.78], [0.0, 5.8, 11.46], [-0.82, 2.89, 11.65], [-3.27, 2.89, 11.65], [-2.04, 2.02, 12.51], [-2.05, 3.75, 12.52], [2.06, 6.64, 13.64], [-2.06, 4.91, 13.66], [-4.03, 2.91, 14.75], [3.28, 5.77, 14.51], [0.82, 5.76, 14.47], [-2.05, 4.9, 15.4], [2.03, 6.65, 15.37], [-2.04, 3.76, 16.6], [-2.07, 2.0, 16.56], [-0.02, 5.67, 16.99], [-0.82, 2.86, 17.35], [-3.24, 2.88, 17.4], [-0.02, 0.97, 31.42], [-0.59, 3.54, 31.14], [-6.31, 8.33, 30.5], [0.14, 6.43, 30.45], [2.51, 5.52, 29.88], [-2.52, 2.61, 29.59], [-0.03, 4.28, 28.78], [-0.07, 1.67, 28.8], [2.35, 3.51, 28.21], [1.35, 6.38, 27.8], [3.86, 5.48, 27.16], [-1.85, 3.48, 27.15], [0.54, 2.6, 26.43], [-0.49, 5.49, 26.19], [1.97, 7.17, 25.46], [1.98, 4.57, 25.5], [0.31, 0.61, 24.84], [-0.72, 3.48, 24.41], [1.83, 2.61, 23.82], [0.23, 6.34, 23.76], [2.63, 5.47, 23.09], [-2.53, 2.63, 22.81], [-0.01, 4.22, 22.14], [-0.04, 1.66, 22.04], [2.34, 3.44, 21.43], [1.46, 6.45, 21.1], [-4.25, 11.31, 20.33], [-1.88, 3.53, 20.28], [0.44, 2.68, 19.59], [-0.4, 5.52, 19.72], [1.98, 7.17, 18.74], [2.03, 4.47, 18.85], [-4.11, 3.86, 31.42], [-4.67, 6.43, 31.14], [-2.23, 5.44, 30.5], [-3.94, 9.32, 30.45], [-1.57, 8.41, 29.88], [-6.61, 5.5, 29.59], [-4.12, 7.17, 28.78], [-4.16, 4.55, 28.8], [-1.74, 6.4, 28.21], [-2.74, 9.27, 27.8], [-0.22, 8.37, 27.16], [-5.94, 6.37, 27.15], [-3.54, 5.49, 26.43], [-4.57, 8.38, 26.19], [-2.12, 10.05, 25.46], [-2.11, 7.46, 25.5], [-3.77, 3.5, 24.84], [-4.8, 6.37, 24.41], [-2.27, 5.5, 23.82], [-3.89, 9.28, 23.78], [-1.49, 8.39, 23.15], [-6.62, 5.53, 22.79], [-4.2, 7.24, 22.1], [-4.2, 4.58, 22.16], [-1.74, 6.46, 21.57], [-2.72, 9.33, 21.12], [-0.19, 8.41, 20.45], [-5.94, 6.47, 20.05], [-3.49, 5.53, 19.89], [-4.41, 8.4, 19.44], [-1.96, 10.02, 18.81], [-1.99, 7.35, 18.88]], "relaxed_positions_A": [[-2.04, 7.94, 6.98], [-2.05, 9.4, 6.98], [-2.04, 6.62, 7.86], [-6.13, 4.93, 7.86], [-4.1, 8.68, 8.57], [-0.82, 5.78, 8.78], [-3.27, 5.78, 8.78], [-6.13, 4.92, 9.65], [-2.04, 6.64, 9.65], [-2.04, 9.53, 10.79], [-2.04, 7.8, 10.78], [-4.08, 5.8, 11.46], [-0.82, 8.67, 11.65], [-3.27, 8.67, 11.65], [-2.04, 7.81, 12.52], [-2.04, 9.54, 12.52], [-2.03, 6.66, 13.66], [-6.11, 4.92, 13.68], [-4.09, 8.72, 14.63], [-0.81, 5.77, 14.49], [-3.27, 5.83, 14.54], [-6.1, 4.89, 15.42], [-2.0, 6.69, 15.42], [-1.98, 9.58, 16.67], [-1.96, 7.79, 16.69], [-4.09, 5.87, 17.14], [-0.74, 8.73, 17.5], [-3.29, 8.68, 17.3], [-6.13, 7.94, 6.98], [2.04, 3.62, 6.98], [-6.13, 6.62, 7.86], [2.04, 4.93, 7.86], [-0.01, 2.9, 8.57], [-4.9, 5.78, 8.78], [-7.35, 5.78, 8.78], [2.04, 4.92, 9.65], [-6.13, 6.64, 9.65], [2.04, 3.76, 10.79], [-6.13, 7.8, 10.78], [0.0, 0.02, 11.46], [-4.9, 8.67, 11.65], [0.82, 2.89, 11.65], [-6.14, 7.79, 12.52], [2.05, 3.74, 12.52], [-6.14, 6.65, 13.67], [2.06, 4.88, 13.66], [-0.04, 2.83, 14.74], [-4.9, 5.82, 14.54], [-7.35, 5.77, 14.55], [2.02, 4.87, 15.42], [-6.14, 6.68, 15.44], [2.0, 3.8, 16.7], [-6.15, 7.77, 16.71], [-8.09, 5.83, 17.22], [-4.86, 8.65, 17.27], [0.74, 2.84, 17.41], [-2.04, 2.16, 6.98], [-2.05, 3.62, 6.98], [2.04, 6.62, 7.86], [-2.05, 4.93, 7.86], [-4.1, 2.9, 8.57], [3.27, 5.78, 8.78], [0.82, 5.78, 8.78], [-2.04, 4.92, 9.65], [2.04, 6.64, 9.65], [-2.04, 3.76, 10.79], [-2.04, 2.02, 10.78], [0.0, 5.8, 11.46], [-0.82, 2.89, 11.65], [-3.27, 2.89, 11.65], [-2.04, 2.01, 12.52], [-2.06, 3.76, 12.52], [2.06, 6.62, 13.65], [-2.07, 4.93, 13.66], [-4.06, 2.94, 14.7], [3.27, 5.74, 14.54], [0.82, 5.74, 14.49], [-2.05, 4.9, 15.41], [2.04, 6.63, 15.37], [-2.05, 3.77, 16.61], [-2.07, 1.97, 16.56], [-0.03, 5.73, 17.03], [-0.86, 2.85, 17.37], [-3.23, 2.88, 17.39], [-0.0, 0.97, 31.52], [-0.56, 3.54, 31.24], [-6.29, 8.33, 30.6], [0.17, 6.43, 30.55], [2.54, 5.52, 29.98], [-2.5, 2.6, 29.69], [-0.01, 4.28, 28.88], [-0.05, 1.66, 28.9], [2.37, 3.5, 28.31], [1.37, 6.37, 27.9], [3.89, 5.48, 27.26], [-1.83, 3.48, 27.25], [0.56, 2.59, 26.53], [-0.46, 5.49, 26.29], [1.99, 7.16, 25.56], [2.0, 4.56, 25.6], [0.34, 0.61, 24.94], [-0.69, 3.47, 24.51], [1.88, 2.6, 23.9], [0.23, 6.37, 23.87], [2.61, 5.5, 23.14], [-2.53, 2.64, 22.89], [-0.01, 4.2, 22.22], [-0.03, 1.66, 22.15], [2.35, 3.45, 21.51], [1.47, 6.46, 21.14], [-4.23, 11.31, 20.38], [-1.87, 3.54, 20.35], [0.46, 2.66, 19.67], [-0.42, 5.53, 19.8], [1.96, 7.21, 18.77], [1.98, 4.53, 18.95], [-4.09, 3.86, 31.52], [-4.65, 6.43, 31.24], [-2.21, 5.44, 30.6], [-3.92, 9.32, 30.55], [-1.55, 8.41, 29.98], [-6.59, 5.49, 29.69], [-4.1, 7.16, 28.88], [-4.14, 4.55, 28.9], [-1.71, 6.39, 28.31], [-2.72, 9.26, 27.9], [-0.2, 8.37, 27.26], [-5.92, 6.37, 27.25], [-3.52, 5.48, 26.53], [-4.55, 8.38, 26.29], [-2.09, 10.05, 25.56], [-2.08, 7.45, 25.6], [-3.75, 3.5, 24.94], [-4.78, 6.36, 24.51], [-2.22, 5.49, 23.92], [-3.89, 9.3, 23.87], [-1.49, 8.44, 23.21], [-6.62, 5.55, 22.88], [-4.18, 7.22, 22.19], [-4.17, 4.59, 22.24], [-1.71, 6.46, 21.68], [-2.72, 9.34, 21.19], [-0.17, 8.42, 20.53], [-5.92, 6.42, 20.18], [-3.47, 5.56, 19.95], [-4.45, 8.4, 19.5], [-1.97, 10.0, 18.88], [-2.0, 7.37, 18.94]], "largest_force_eV_per_A": 0.031}, "run_times": ["structure search with the learned potential PET-MAD and D3 (148 atoms): 502 s on 16 vCPUs (AMD EPYC).", "r²SCAN+rVV10 relaxation of a slab in our DFT code, 7 runs (64 to 148 atoms): 49 to 461 s each on 16 vCPUs (AMD EPYC, Intel Xeon).", "r²SCAN+rVV10 single point of a slab in our DFT code, 7 runs (64 to 148 atoms): 49 to 543 s each on 16 vCPUs (AMD EPYC, Intel Xeon)."]}